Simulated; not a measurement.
{"formula": "MnTcO4F", "space_group": "C2/m", "property": "orbital make-up of the electronic states", "method": {"name": "r²SCAN+U (U = 1.7 eV on Mn), with Löwdin's projections of the states", "program": "our DFT code", "known_error": "In our tests on eleven compounds of Cr to Ni, VASP's U, which acts on other orbitals than our DFT code's, gave the d states 1 to 9 points more of the valence edge, in one made the lowest empty state another band's, and moved the d states' centre up by up to 0.4 eV and the anion's p down by up to 0.6 in the five where those were compared, while another choice of orbitals often changes a share by 10 to 60% of itself."}, "notes": ["Our DFT code projects the states on free atoms' orbitals, made orthogonal by Löwdin's method, and our own script averages over energy, so counts and shares are approximate.", "A shell's centre is the mean energy of the middle 80% of its filled states, over all its element's atoms, and its marks are the means around their 10% and 90% points. Its count includes its share of the bonds, so a formally empty shell has one too.", "What a shell has below the lowest energy that is counted, as in the 2s bands of N, O and F, is left out, so its count can be short.", "Energies are from the valence-band top, and states are counted down to −12 eV. A shell may have gaps between its marks, so its centre is a mean and needn't be a level. Weight in a distant band can pull a mark far out, and the centre too.", "The U lowers the filled states of the shell that it acts on and raises the empty ones, so these figures depend on its size.", "The shares of the highest filled and the lowest empty state are means over any states that are degenerate with them. Those within 0.3 eV can differ, since a flatter band nearby can outweigh that state.", "The rest of the states lies in shells that aren't named, such as most elements' outer s, or in no orbital, as between the atoms. Most metals' empty p shells aren't projected on, so their neighbours' counts and shares take in part of that weight.", "The remaining notes are on the crystal's structure and ground state.", "In our tests on oxides, the gap in r²SCAN with a U missed measured ones by 0.5 eV on average, and was about as often too wide as too narrow.", "r²SCAN+U can choose the wrong magnetic order, or give one to a crystal that really has none."], "values": {"filled_shells": {"Mn 3d": {"electrons_per_atom": 5.1, "centre_eV": -2.35, "lower_mark_eV": -5.1, "upper_mark_eV": -0.4}, "Tc 4d": {"electrons_per_atom": 4.2, "centre_eV": -6.56, "lower_mark_eV": -7.2, "upper_mark_eV": -5.1}, "O 2p": {"electrons_per_atom": 4.7, "centre_eV": -4.29, "lower_mark_eV": -6.9, "upper_mark_eV": -2.5}, "F 2p": {"electrons_per_atom": 5.7, "centre_eV": -3.52, "lower_mark_eV": -4.9, "upper_mark_eV": -1.7}}, "shares_within_0.3_eV_of_the_valence_band_top_percent": {"Mn 3d": 58, "F 2p": 25, "O 2p": 10, "Tc 4d": 4, "the rest": 4}, "shares_within_0.3_eV_of_the_conduction_band_bottom_percent": {"Tc 4d": 48, "O 2p": 46, "Mn 3d": 3, "the rest": 3}, "shares_of_the_highest_filled_state_percent": {"Mn 3d": 58, "F 2p": 26, "O 2p": 11, "Tc 4d": 2, "the rest": 3}, "shares_of_the_lowest_empty_state_percent": {"Tc 4d": 47, "O 2p": 43, "Mn 3d": 5, "F 2p": 1, "the rest": 5}}, "structure": {"cell": {"a": 8.792, "b": 7.122, "c": 8.083, "beta": 116.47}, "sites": [["Mn", "4i", 0.1683, 0, 0.1804], ["Tc", "4i", 0.3592, 0, 0.7007], ["O", "4i", 0.2166, 0, 0.47], ["O", "4i", 0.4376, 0, 0.2793], ["O", "8j", 0.1694, 0.3032, 0.1949], ["F", "4i", 0.0871, 0, 0.9033]], "relaxed_in": "r²SCAN+U (U = 1.7 eV on Mn)", "starting_structure": "a calculated one from the Alexandria database"}, "ground_state": {"method": "r²SCAN+U", "program": "our DFT code", "energy_above_hull_meV_per_atom": 37, "magnetic_order": "antiferromagnetic"}, "run_times": {"this_property": ["Our DFT code, r²SCAN+U single point with density of states (28 atoms, 4×4×4 k-mesh, 448-point k-mesh for the density of states, spin-polarised): 3.1 min on 16 vCPUs (Intel Xeon)."]}}